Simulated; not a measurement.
{"formula": "Mg4Zn2In5", "space_group": "P2/m", "property": "relaxed structure and formation energy", "method": {"name": "r²SCAN", "program": "dft", "known_error": "On alloys and other crystals with few anions or none in our tests, it missed measured formation enthalpies by 0.05 eV per atom and volumes by 1.5% on average. Its competing phases and elements may have used any of our builds. Put on one zero, their energies agreed within 0.13 meV per atom in nine of ten, but about one magnetic run in fifty ended in another state."}, "notes": ["A learned potential took the relaxation's first steps, and DFT finished it. No distortion of lower symmetry was looked for, except any that an order of spins or orbitals brings, so the crystal may be unstable against one.", "The hull is built from a list of measured and predicted phases of these elements, in the same method. Most of those were relaxed by a learned potential and then loosely by DFT, which in a few left the potential's cell as it was.", "The states at the Fermi level are averaged over about 0.1 eV.", "A label such as Mg1 counts that element's sites, in the structure's order.", "The formation energy is relative to hcp Mg, hcp Zn and tetragonal In.", "Our list of phases has no other structure of this formula, so none was compared."], "structure": {"cell": {"a": 7.75, "b": 3.246, "c": 9.449, "beta": 93.37}, "sites": [["Mg", "2m", 0.2625, 0, 0.5753], ["Mg", "2m", 0.3037, 0, 0.1374], ["Zn", "2n", 0.4279, 0.5, 0.3747], ["In", "1b", 0, 0.5, 0], ["In", "2n", 0.0536, 0.5, 0.3302], ["In", "2n", 0.3507, 0.5, 0.856]], "relaxed_in": "r²SCAN", "before_relaxation": {"source": "a calculated one from the Alexandria database", "space_group": "P2/m", "cell": {"a": 7.952, "b": 3.227, "c": 9.618, "beta": 95.72}, "sites": [["Mg", "2m", 0.266, 0, 0.5752], ["Mg", "2m", 0.3043, 0, 0.14], ["Zn", "2n", 0.4251, 0.5, 0.3744], ["In", "1b", 0, 0.5, 0], ["In", "2n", 0.0481, 0.5, 0.3303], ["In", "2n", 0.3456, 0.5, 0.8584]]}}, "values": {"formation_energy_eV_per_atom": -0.094, "energy_above_hull_meV_per_atom": 33, "cohesive_energy_eV_per_atom": 2.07, "band_gap_eV": 0.0, "states_at_fermi_level_per_eV_per_atom": 0.35, "unenhanced_sommerfeld_coefficient_mJ_per_K2_per_mol_of_atoms": 0.84, "density_g_per_cm3": 5.61, "volume_Å3_per_atom": 21.57, "magnetic_order": "none", "dimensions_of_bonding": 3, "is_polar": false, "nearest_neighbours_Å": {"Zn–Zn": 2.56, "Zn–In": 2.85, "Mg–Zn": 2.86, "Mg–In": 3.08}, "neighbours": {"Mg1": "4 Zn (2 at 2.86 and 2 at 2.91 Å), 6 In (2 at 3.11, 2 at 3.15 and 2 at 3.19 Å) and 2 Mg at 3.25 Å", "Mg2": "2 Zn at 2.89 Å, 8 In at 3.08 to 3.18 Å and 2 Mg at 3.25 Å", "Zn": "3 Zn (1 at 2.56 and 2 at 3.25 Å), 2 In at 2.85 and 2.91 Å and 6 Mg (2 at 2.86, 2 at 2.89 and 2 at 2.91 Å)", "In1": "4 Mg at 3.08 Å and 6 In (2 at 3.11, 2 at 3.12 and 2 at 3.25 Å)", "In2": "1 Zn at 2.91 Å, 6 Mg (2 at 3.11, 2 at 3.18 and 2 at 3.19 Å) and 5 In at 3.12 to 3.50 Å", "In3": "1 Zn at 2.85 Å, 5 In at 3.11 to 3.50 Å and 6 Mg (2 at 3.13 and 4 at 3.15 Å)"}, "lowest_mixture_of_other_formulas": [{"formula": "Mg3In4", "space_group": "Cmmm", "share_of_atoms": 0.455, "formation_energy_eV_per_atom": -0.123, "structure_is_by_analogy": true}, {"formula": "Mg2In5", "space_group": "P4/mbm", "share_of_atoms": 0.273, "formation_energy_eV_per_atom": -0.096, "structure_is_by_analogy": true}, {"formula": "MgZn2", "space_group": "P6_3/mmc", "share_of_atoms": 0.273, "formation_energy_eV_per_atom": -0.165, "structure_is_from": "the Materials Project"}], "energy_above_that_mixture_meV_per_atom": 33}, "notes_on_the_results": {"notes": ["The relaxed crystal is itself among the listed phases, one from Alexandria.", "No moments survive from a start with parallel spins."]}, "run_times": {"relaxation_and_ground_state": ["The learned potential PET-MAD, first guess at the structure, which DFT may not use (11 atoms): 14 s on 4 vCPUs (AMD EPYC).", "r²SCAN single point, 4 runs (11 atoms): from 10 s (48 k-points, spin-polarised) to 32 s (144 k-points, spin-polarised, light settings) on 4 vCPUs, summing to 91 s.", "r²SCAN relaxation (11 atoms, 160 k-points, 6 steps): 29 s on 4 vCPUs (Intel Xeon Platinum 8488C).", "r²SCAN relaxation (11 atoms, 400 k-points, 5 steps): 4 s on one H100 GPU.", "r²SCAN single point with band energies (11 atoms, 180 k-points, bands at 257 k-points): 26 s on 4 vCPUs (AMD EPYC 9R45).", "Together these used 11 vCPU-minutes and 4 s of an H100."]}}